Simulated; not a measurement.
{"formula": "GaSe", "space_group": "C2/m", "property": "spin–orbit splittings at the band edges", "method": {"name": "r²SCAN with spin–orbit coupling", "program": "dft", "known_error": "In our tests on 11 semiconductors with no atom heavier than tellurium, r²SCAN's split-off energies were typically 5% under the measured ones (in Carrier and Wei, arXiv:cond-mat/0403409), while its gaps are usually too narrow, and its spin splittings have had only one test against measurement (Sakano et al., arXiv:1205.3005)."}, "notes": ["The bands, and so the gap, were made self-consistent with spin–orbit coupling, with no atom moved.", "The crystal has an inversion, which with time reversal keeps every level twofold, so no band's spins are split.", "Coordinates of k are in the reciprocal axes of the conventional cell.", "The remaining notes are on the crystal's structure and ground state.", "The gap in r²SCAN+rVV10 is typically 20 to 30% too narrow, by our tests."], "structure": {"cell": {"a": 16.601, "b": 3.757, "c": 9.818, "beta": 104.74}, "sites": [["Ga", "4i", 0.0665, 0, 0.0876], ["Ga", "4i", 0.2539, 0, 0.699], ["Ga", "4i", 0.3623, 0, 0.5754], ["Se", "4i", 0.0441, 0, 0.3296], ["Se", "4i", 0.3438, 0, 0.3202], ["Se", "4i", 0.3423, 0, 0.9418]], "relaxed_in": "r²SCAN+rVV10", "starting_structure": "a calculated one from the Alexandria database"}, "values": {"r²SCAN_gap_without_the_coupling_eV": 1.74, "r²SCAN_gap_with_the_coupling_eV": 1.73, "valence_top_at": "zone-boundary point k = (1, 0, −0.5)", "conduction_bottom_at": "zone-boundary point k = (1, 0, −0.5)", "valence_spin_splitting_meV": 0, "valence_spin_splitting_coefficient_α_eV_Å": 0, "conduction_spin_splitting_meV": 0, "conduction_spin_splitting_coefficient_α_eV_Å": 0}, "measured": ["Measured on GaSe (phase not stated): band gap 2.0 eV (approximate value).", "Measured on GaSe (phase not stated): band gap 2.09 eV (298 K).", "Measured on GaSe (phase not stated): band gap 2.0 eV."], "ground_state": {"method": "r²SCAN+rVV10", "program": "dft", "energy_above_hull_meV_per_atom": 17, "magnetic_order": "none"}, "notes_on_the_results": {"notes": ["Without the coupling, neither edge is a threefold level that lies clear of the other bands, so no split-off energy is given.", "The remaining notes are on the crystal's structure and ground state.", "The crystal lies 17 meV per atom above another structure of this formula, a measured one (COD 2105478) in space group P-6m2."]}, "run_times": {"this_property": ["r²SCAN single point, 2 runs (12 atoms): 20 s (36 k-points) and 36 s (144 k-points) on 4 vCPUs (AMD EPYC).", "r²SCAN single point with band energies (12 atoms, 36 k-points, bands at 61 k-points): 8 s on 16 vCPUs (AMD EPYC).", "r²SCAN single point with band energies (12 atoms, 36 k-points, bands at 5 k-points): 16 s on 4 vCPUs (AMD EPYC).", "r²SCAN+SOC single point with band energies (12 atoms, 36 k-points, with a search for the band edges over many further k-points): 15 s on 16 vCPUs (AMD EPYC).", "Together these used 11 vCPU-minutes."]}}